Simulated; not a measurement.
{"formula": "Cu2Sc2O5", "space_group": "Pna2_1", "property": "band gap", "method": {"name": "HSE06, without phonons or spin–orbit coupling", "program": "dft", "known_error": "In our tests on nine magnetic oxides of copper, HSE06's gap was always wider than the measured one, by 1.4 eV on average."}, "notes": ["Excitations within a partly filled d shell can absorb light far below this gap.", "Coordinates of k are in the reciprocal axes of the conventional cell.", "The remaining notes are on the crystal's structure and ground state.", "r²SCAN can choose the wrong magnetic order, or give one to a crystal that really has none."], "values": {"band_gap_eV": 3.53, "gap_type": "indirect", "valence_top_at": "zone-boundary point k = (0, 0, 0.5)", "conduction_bottom_at": "zone-boundary point k = (0, 0.5, 0)", "least_direct_gap_eV": 3.58, "least_direct_gap_at": "zone-boundary point k = (0, 0, 0.5)", "sizes_of_the_largest_moments_within_atomic_spheres_μB": {"Cu": 0.72, "O": 0.15}}, "structure": {"cell": {"a": 10.439, "b": 3.217, "c": 12.016}, "sites": [["Cu", "4a", 0.0095, 0.1556, 0], ["Cu", "4a", 0.2398, 0.3517, 0.1099], ["Sc", "4a", 0.0397, 0.2829, 0.7202], ["Sc", "4a", 0.2105, 0.2831, 0.3902], ["O", "4a", 0.0682, 0.2158, 0.1546], ["O", "4a", 0.0799, 0.7736, 0.3574], ["O", "4a", 0.1247, 0.2103, 0.555], ["O", "4a", 0.1703, 0.7857, 0.7524], ["O", "4a", 0.1812, 0.2898, 0.9549]], "relaxed_in": "r²SCAN", "starting_structure": "a measured one from the Crystallography Open Database"}, "ground_state": {"method": "r²SCAN", "program": "dft", "energy_above_hull_meV_per_atom": 40, "band_gap_eV": 1.35, "magnetic_order": "antiferromagnetic"}, "run_times": {"this_property": ["HSE06 single point with band energies (36 atoms, 24 k-points, bands at 4 k-points, spin-polarised): 11 min on 32 vCPUs (Intel Xeon)."]}}